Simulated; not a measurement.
{"formula": "C12H18N4", "space_group": "P2_1/c", "property": "orbital make-up of the electronic states", "method": {"name": "r²SCAN+rVV10, with Löwdin's projections of the states", "program": "our DFT code", "known_error": "In our tests on 61 crystals, our DFT code and VASP agreed within 0.05 eV on a centre and 1 point on a share nine times in ten, but another choice of orbitals often changes a share by 10 to 60% of itself, and typically moves a centre by 0.1 eV, or by 0.3 for an early metal's d and 0.7 for a metal's p."}, "notes": ["Our DFT code projects the states on free atoms' orbitals, made orthogonal by Löwdin's method, and our own script averages over energy, so counts and shares are approximate.", "A shell's centre is the mean energy of the middle 80% of its filled states, over all its element's atoms, and its marks are the means around their 10% and 90% points. Its count includes its share of the bonds, so a formally empty shell has one too.", "What a shell has below the lowest energy that is counted, as in the 2s bands of N, O and F, is left out, so its count can be short.", "Energies are from the valence-band top, and states are counted down to −12 eV. A shell may have gaps between its marks, so its centre is a mean and needn't be a level. Weight in a distant band can pull a mark far out, and the centre too.", "The shares of the highest filled and the lowest empty state are means over any states that are degenerate with them. Those within 0.3 eV can differ, since a flatter band nearby can outweigh that state.", "The rest of the states lies in shells that aren't named, such as most elements' outer s, or in no orbital, as between the atoms.", "The remaining notes are on the crystal's structure and ground state.", "In a crystal of molecules, the gap in r²SCAN+rVV10 was typically 35 to 45% narrower than by G₀W₀ in our tests."], "values": {"filled_shells": {"C 2p": {"electrons_per_atom": 2.9, "centre_eV": -5.57, "lower_mark_eV": -9.3, "upper_mark_eV": -1.4}, "H 1s": {"electrons_per_atom": 0.6, "centre_eV": -6.18, "lower_mark_eV": -9.3, "upper_mark_eV": -3.9}, "N 2p": {"electrons_per_atom": 2.9, "centre_eV": -5.12, "lower_mark_eV": -9.4, "upper_mark_eV": -1.2}}, "shares_within_0.3_eV_of_the_valence_band_top_percent": {"C 2p": 96, "N 2p": 2, "the rest": 1}, "shares_within_0.3_eV_of_the_conduction_band_bottom_percent": {"C 2p": 71, "N 2p": 21, "H 1s": 2, "the rest": 7}, "shares_of_the_highest_filled_state_percent": {"C 2p": 97, "N 2p": 2, "the rest": 1}, "shares_of_the_lowest_empty_state_percent": {"C 2p": 70, "N 2p": 20, "H 1s": 2, "the rest": 7}}, "structure": {"cell": {"a": 7.626, "b": 7.283, "c": 11.029, "beta": 111.38}, "sites": [["C", "4e", 0.04, 0.0609, 0.0549], ["C", "4e", 0.0431, 0.2158, 0.6994], ["C", "4e", 0.2224, 0.0772, 0.1461], ["C", "4e", 0.2231, 0.2163, 0.2356], ["C", "4e", 0.2689, 0.5875, 0.0416], ["C", "4e", 0.3711, 0.7101, 0.4035], ["H", "4e", -0.0166, 0.109, 0.7402], ["H", "4e", 0.181, 0.5846, 0.1004], ["H", "4e", 0.2246, 0.4762, 0.9694], ["H", "4e", 0.3429, 0.238, 0.8178], ["H", "4e", 0.3388, -0.0061, 0.1465], ["H", "4e", 0.3355, 0.6917, 0.8224], ["H", "4e", 0.3539, 0.571, 0.3643], ["H", "4e", 0.4148, 0.5638, 0.1052], ["H", "4e", 0.5183, 0.7299, 0.4654], ["N", "4e", 0.0666, 0.6896, 0.4096], ["N", "4e", 0.2554, 0.731, 0.4825]], "relaxed_in": "r²SCAN+rVV10", "starting_structure": "a measured one from the Crystallography Open Database"}, "ground_state": {"method": "r²SCAN+rVV10", "program": "our DFT code", "energy_above_hull_meV_per_atom": 236, "magnetic_order": "none"}, "run_times": {"this_property": ["Our DFT code, r²SCAN+rVV10 single point with density of states (68 atoms, 48 k-points, 384-point k-mesh for the density of states): 99 s on 16 vCPUs (AMD EPYC)."]}}